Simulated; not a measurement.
{"series": "dissociative adsorption, as the site changes (reaction: B(C₂H₅)₃(g) → B(C₂H₅)₂* + C₂H₅*; crystal: GaN; face: (10-10); cover of the other sites: none)", "what_changes": "the site", "about": "These values are gathered from the members' own records, and the series may have further members that aren't given here. A pair of members is compared in the methods that have both. The methods disagree on it if two put it in opposite orders, each by more than any stated margin, and it's otherwise too close to tell if one is within that margin. Signs are counted likewise. A percentage is null where the mean size is within the margin. Agreement between methods doesn't show that they're right.", "quantities": [{"quantity": "the adsorption energy, in eV", "methods_and_checks": ["Plane-wave PAW DFT on slabs in the DFT code, with no zero-point terms. A learned potential proposed the structures, r²SCAN+rVV10 converged them, and any other method is a single point on those. This sort of step missed our check against measurements. Against 3 measured activation energies of hydrides' and HCl's sticking on Si(001) and Ge(001), with zero-point terms added and the lowest of our mechanisms for each, r²SCAN+rVV10 was off by 0.33 eV on average (98% of their mean size), and too low in each. On the same structures the error was 0.26 eV (77%) in HSE06-D3(BJ), 0.21 eV (62%) in rev-vdW-DF2, 0.19 eV (57%) in RPBE. An apparent activation energy of sticking is only a rough measure of the saddle's energy from the gas. RPBE has no dispersion term, so can put a state that dispersion binds, as it does a large adsorbed molecule, far too high. The methods' agreement is therefore also counted without it."], "members": [{"member": "at two bonded surface atoms (bare Ga and bare N)", "r²SCAN+rVV10": -1.64, "HSE06-D3(BJ)": -1.78, "rev-vdW-DF2": -1.42, "RPBE": 0.24, "ωB97M-V": -1.68}, {"member": "at two top atoms that face each other across a trough (bare Ga and bare N)", "r²SCAN+rVV10": -1.65, "HSE06-D3(BJ)": -1.79, "rev-vdW-DF2": -1.42, "RPBE": 0.24, "ωB97M-V": -1.68}], "agreement": {"margin": 0.03, "all methods but RPBE": {"on_each_member's_sign": {"agree": 2, "disagree": 0}, "on_each_pair's_order": {"agree": 0, "disagree": 0, "too_close_to_tell": 1}}, "all methods": {"on_each_member's_sign": {"agree": 0, "disagree": 2}, "on_each_pair's_order": {"agree": 0, "disagree": 0, "too_close_to_tell": 1}}, "HSE06-D3(BJ) against r²SCAN+rVV10": {"on_each_member's_sign": {"agree": 2, "disagree": 0}, "on_each_pair's_order": {"agree": 0, "disagree": 0, "too_close_to_tell": 1}, "mean_difference": -0.14, "mean_absolute_difference_as_percent_of_the_mean_size": 8.5, "mean_absolute_difference_in_changes_between_members_as_percent_of_their_mean_size": null}, "rev-vdW-DF2 against r²SCAN+rVV10": {"on_each_member's_sign": {"agree": 2, "disagree": 0}, "on_each_pair's_order": {"agree": 0, "disagree": 0, "too_close_to_tell": 1}, "mean_difference": 0.225, "mean_absolute_difference_as_percent_of_the_mean_size": 13.7, "mean_absolute_difference_in_changes_between_members_as_percent_of_their_mean_size": null}, "ωB97M-V against r²SCAN+rVV10": {"on_each_member's_sign": {"agree": 2, "disagree": 0}, "on_each_pair's_order": {"agree": 0, "disagree": 0, "too_close_to_tell": 1}, "mean_difference": -0.035, "mean_absolute_difference_as_percent_of_the_mean_size": 2.1, "mean_absolute_difference_in_changes_between_members_as_percent_of_their_mean_size": null}, "RPBE against r²SCAN+rVV10": {"on_each_member's_sign": {"agree": 0, "disagree": 2}, "on_each_pair's_order": {"agree": 0, "disagree": 0, "too_close_to_tell": 1}, "mean_difference": 1.88, "mean_absolute_difference_as_percent_of_the_mean_size": 114.6, "mean_absolute_difference_in_changes_between_members_as_percent_of_their_mean_size": null}}}, {"quantity": "the reaction energy, in eV", "methods_and_checks": ["Plane-wave PAW DFT on slabs in the DFT code, with no zero-point terms. A learned potential proposed the structures, r²SCAN+rVV10 converged them, and any other method is a single point on those. This sort of step missed our check against measurements. Against 3 measured activation energies of hydrides' and HCl's sticking on Si(001) and Ge(001), with zero-point terms added and the lowest of our mechanisms for each, r²SCAN+rVV10 was off by 0.33 eV on average (98% of their mean size), and too low in each. On the same structures the error was 0.26 eV (77%) in HSE06-D3(BJ), 0.21 eV (62%) in rev-vdW-DF2, 0.19 eV (57%) in RPBE. An apparent activation energy of sticking is only a rough measure of the saddle's energy from the gas. RPBE has no dispersion term, so can put a state that dispersion binds, as it does a large adsorbed molecule, far too high. The methods' agreement is therefore also counted without it."], "members": [{"member": "at two bonded surface atoms (bare Ga and bare N)", "r²SCAN+rVV10": -2.73, "HSE06-D3(BJ)": -2.9, "rev-vdW-DF2": -2.46, "RPBE": -0.93, "ωB97M-V": -2.93}, {"member": "at two top atoms that face each other across a trough (bare Ga and bare N)", "r²SCAN+rVV10": -1.88, "HSE06-D3(BJ)": -2.04, "rev-vdW-DF2": -1.62, "RPBE": -0.13, "ωB97M-V": -2.03}], "agreement": {"margin": 0.03, "all methods but RPBE": {"on_each_member's_sign": {"agree": 2, "disagree": 0}, "on_each_pair's_order": {"agree": 1, "disagree": 0}}, "all methods": {"on_each_member's_sign": {"agree": 2, "disagree": 0}, "on_each_pair's_order": {"agree": 1, "disagree": 0}}, "HSE06-D3(BJ) against r²SCAN+rVV10": {"on_each_member's_sign": {"agree": 2, "disagree": 0}, "on_each_pair's_order": {"agree": 1, "disagree": 0}, "mean_difference": -0.165, "mean_absolute_difference_as_percent_of_the_mean_size": 7.2, "mean_absolute_difference_in_changes_between_members_as_percent_of_their_mean_size": 1.2}, "rev-vdW-DF2 against r²SCAN+rVV10": {"on_each_member's_sign": {"agree": 2, "disagree": 0}, "on_each_pair's_order": {"agree": 1, "disagree": 0}, "mean_difference": 0.265, "mean_absolute_difference_as_percent_of_the_mean_size": 11.5, "mean_absolute_difference_in_changes_between_members_as_percent_of_their_mean_size": 1.2}, "ωB97M-V against r²SCAN+rVV10": {"on_each_member's_sign": {"agree": 2, "disagree": 0}, "on_each_pair's_order": {"agree": 1, "disagree": 0}, "mean_difference": -0.175, "mean_absolute_difference_as_percent_of_the_mean_size": 7.6, "mean_absolute_difference_in_changes_between_members_as_percent_of_their_mean_size": 5.9}, "RPBE against r²SCAN+rVV10": {"on_each_member's_sign": {"agree": 2, "disagree": 0}, "on_each_pair's_order": {"agree": 1, "disagree": 0}, "mean_difference": 1.77, "mean_absolute_difference_as_percent_of_the_mean_size": 77.0, "mean_absolute_difference_in_changes_between_members_as_percent_of_their_mean_size": 5.9}}}]}